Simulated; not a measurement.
{"formula": "Ca2FeTaO6", "space_group": "P2_1/c", "property": "Bader charges", "method": {"name": "r²SCAN+U (U = 2.5 eV on Fe), with Bader's analysis of the density", "program": "our DFT code", "known_error": "In our tests on over 100 crystals, our DFT code's and VASP's mean charges of an element differed by 0.01 e in the median, and by about 0.3 e at most, in perchlorates, where our DFT code's match a calculation with all the electrons."}, "notes": ["A Bader charge is not an oxidation state: in a salt it's usually smaller, and in an alloy it also counts how the atoms share the space.", "Our own script averages the atoms' charges, and gives any maximum of the density on a bond between two like atoms of a non-metal or metalloid to those atoms.", "The values leave out spin–orbit coupling.", "The remaining notes are on the crystal's structure and ground state.", "In our tests on oxides, the gap in r²SCAN with a U missed measured ones by 0.5 eV on average, and was about as often too wide as too narrow.", "r²SCAN+U can choose the wrong magnetic order, or give one to a crystal that really has none."], "caution": "The crystal's structure or ground state is in some doubt; see the notes after the results.", "structure": {"cell": {"a": 5.428, "b": 5.566, "c": 9.441, "beta": 124.91}, "sites": [["Ca", "4e", 0.2371, 0.0486, 0.7486], ["Fe", "2a", 0, 0, 0], ["Ta", "2d", 0.5, 0, 0.5], ["O", "4e", 0.1612, 0.2026, 0.4546], ["O", "4e", 0.2511, 0.7089, 0.4518], ["O", "4e", 0.3417, 0.0272, 0.2523]], "relaxed_in": "r²SCAN+U (U = 2.5 eV on Fe)", "starting_structure": "a guess, made by putting other elements into another crystal's structure, and relaxing or resizing it with learned potentials"}, "values": {"mean_charges_e": {"Ca": 1.61, "Fe": 1.96, "Ta": 2.98, "O": -1.36}, "mean_basin_volumes_Å3": {"Ca": 11.4, "Fe": 7.5, "Ta": 8.8, "O": 13.0}}, "ground_state": {"method": "r²SCAN+U", "program": "our DFT code", "energy_above_hull_meV_per_atom": 0, "magnetic_order": "antiferromagnetic"}, "notes_on_the_results": {"notes": ["The remaining notes are on the crystal's structure and ground state.", "Learned potentials relaxed some other structures of this formula and put them higher, and DFT didn't calculate them, so one may still be lower."]}, "run_times": {"this_property": ["Our DFT code, r²SCAN+U single point with Bader charges (40 atoms, 96 k-points, spin-polarised): 67 s on 16 vCPUs (AMD EPYC)."]}}